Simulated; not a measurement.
{"formula": "YVPt2Sn2", "space_group": "Pmn2_1", "property": "orbital make-up of the electronic states", "method": {"name": "r²SCAN, with Löwdin's projections of the states", "program": "our DFT code", "known_error": "In our tests on 61 crystals, our DFT code and VASP agreed within 0.05 eV on a centre and 1 point on a share nine times in ten, but another choice of orbitals often changes a share by 10 to 60% of itself, and typically moves a centre by 0.1 eV, or by 0.3 for an early metal's d and 0.7 for a metal's p."}, "notes": ["Our DFT code projects the states on free atoms' orbitals, made orthogonal by Löwdin's method, and our own script averages over energy, so counts and shares are approximate.", "A shell's centre is the mean energy of the middle 80% of its filled states, over all its element's atoms, and its marks are the means around their 10% and 90% points. Its count includes its share of the bonds, so a formally empty shell has one too.", "Energies are from the valence-band top, and states are counted down to −12 eV, or −17 for Y 4d, V 3d, Sn 5s and Sn 5p. A shell may have gaps between its marks, so its centre is a mean and needn't be a level. Weight in a distant band can pull a mark far out, and the centre too.", "The shares of the highest filled and the lowest empty state are means over any states that are degenerate with them. Those within 0.3 eV can differ, since a flatter band nearby can outweigh that state.", "The rest of the states lies in shells that aren't named, such as most elements' outer s, or in no orbital, as between the atoms. Most metals' empty p shells aren't projected on, so their neighbours' counts and shares take in part of that weight.", "The d shell of Y is wide enough to take in part of the neighbours' states, so its weight in the filled states can be too high.", "These states are calculated without spin–orbit coupling, which would split Pt 5d and Sn 5p.", "The remaining notes are on the crystal's structure and ground state.", "In an intermetallic compound, boride, carbide or silicide of a transition metal, the gap in r²SCAN can be too wide as well as too narrow."], "values": {"filled_shells": {"Y 4d": {"electrons_per_atom": 2.2, "centre_eV": -2.39, "lower_mark_eV": -6.5, "upper_mark_eV": -0.3}, "V 3d": {"electrons_per_atom": 3.8, "centre_eV": -1.61, "lower_mark_eV": -4.4, "upper_mark_eV": -0.3}, "Pt 5d": {"electrons_per_atom": 8.9, "centre_eV": -3.83, "lower_mark_eV": -4.9, "upper_mark_eV": -2.5}, "Sn 5s": {"electrons_per_atom": 1.4, "centre_eV": -7.61, "lower_mark_eV": -9.1, "upper_mark_eV": -2.7}, "Sn 5p": {"electrons_per_atom": 3.0, "centre_eV": -2.73, "lower_mark_eV": -5.3, "upper_mark_eV": -0.5}}, "shares_within_0.3_eV_of_the_valence_band_top_percent": {"V 3d": 40, "Y 4d": 23, "Sn 5p": 21, "Pt 5d": 10, "Sn 5s": 1, "the rest": 5}, "shares_within_0.3_eV_of_the_conduction_band_bottom_percent": {"V 3d": 83, "Pt 5d": 8, "Sn 5p": 5, "Y 4d": 1, "Sn 5s": 1, "the rest": 2}, "shares_of_the_highest_filled_state_percent": {"V 3d": 41, "Y 4d": 30, "Sn 5p": 17, "Pt 5d": 7, "the rest": 4}, "shares_of_the_lowest_empty_state_percent": {"V 3d": 89, "Pt 5d": 6, "Sn 5p": 3, "Y 4d": 1, "the rest": 1}}, "structure": {"cell": {"a": 4.481, "b": 8.932, "c": 6.383}, "sites": [["Y", "2a", 0, 0.1227, 0], ["V", "2a", 0, 0.62, 0.0131], ["Pt", "2a", 0, 0.3926, 0.2721], ["Pt", "2a", 0, 0.846, 0.2325], ["Sn", "2a", 0, 0.1343, 0.4928], ["Sn", "2a", 0, 0.6209, 0.5309]], "relaxed_in": "r²SCAN", "starting_structure": "a calculated one from the Open Quantum Materials Database"}, "ground_state": {"method": "r²SCAN", "program": "our DFT code", "energy_above_hull_meV_per_atom": 37, "magnetic_order": "none"}, "run_times": {"this_property": ["Our DFT code, r²SCAN single point with density of states (12 atoms, 140 k-points, 819-point k-mesh for the density of states): 61 s on 16 vCPUs (AMD EPYC)."]}}